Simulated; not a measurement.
{"formula": "LuPu2O6", "space_group": "Immm", "property": "magnetic ground state among collinear orders", "method": {"name": "r²SCAN+U (U = 1 eV on Pu)", "program": "dft", "known_error": "Our tests don't give its error for the magnetic order of a compound of Np or Pu, and it can choose the wrong order, or give one to a crystal that really has none."}, "notes": ["The moments are spins alone, and a site's is that within a sphere whose radius is about 0.4 of its atom's shortest bond.", "A label such as O1 counts that element's sites, in the structure's order.", "The values with spin–orbit coupling rest on a further run, with no atom moved and the spins started along c. All the others leave it out. A small change in an actinide's spin doesn't show that the coupling matters little.", "The polarisation is averaged over about 0.1 eV.", "The moments on plutonium are the spins alone, without the orbital moment, which opposes the spin and is usually as large or larger. The real moments on plutonium, and their order, may be quite different, or they may vanish."], "caution": "Some of these results are doubtful; see the notes after them.", "values": {"magnetic_order": "ferromagnetic", "kind_of_order_is_decided_in_this_method": true, "net_moment_μB_per_formula_unit": 7.0, "magnetisation_T": 0.72, "site_moments_μB": {"Pu": 3.33, "O1": -0.11, "O2": [-0.05, -0.1]}, "spin_polarisation_at_fermi_level_percent": 100, "whole_band_gap_of_the_insulating_spin_eV": 2.94, "with_spin_orbit": {"sizes_of_spin_moments_μB": {"Pu": 3.16}, "net_spin_moment_μB_per_formula_unit": 6.73}, "without_it_on_the_same_k_points": {"sizes_of_spin_moments_μB": {"Pu": 3.33}, "net_spin_moment_μB_per_formula_unit": 7.0}, "list_of_orders": [{"order": "parallel spins", "energy_meV_per_magnetic_atom": 0}, {"order": "spins opposed in none of the Pu–Pu pairs at 3.69 Å, none at 3.76 Å, all at 3.79 Å and half at 5.31 Å", "energy_meV_per_magnetic_atom": 13.6}, {"order": "spins opposed in none of the Pu–Pu pairs at 3.69 Å, all at 3.76 Å, none at 3.79 Å and half at 5.31 Å", "energy_meV_per_magnetic_atom": 23}, {"order": "spins opposed in none of the Pu–Pu pairs at 3.69 Å, half at 3.76 Å, half at 3.79 Å and all at 5.31 Å", "energy_meV_per_magnetic_atom": 24}, {"order": "spins opposed in all of the Pu–Pu pairs at 3.69 Å, none at 3.76 Å, none at 3.79 Å and half at 5.31 Å", "energy_meV_per_magnetic_atom": 37}]}, "structure": {"cell": {"a": 3.809, "b": 5.314, "c": 11.155}, "sites": [["Lu", "2a", 0, 0, 0], ["Pu", "4i", 0, 0, 0.3344], ["O", "4h", 0, 0.2461, 0.5], ["O", "8l", 0, 0.2529, 0.1686]], "relaxed_in": "r²SCAN+U (U = 1 eV on Pu)", "starting_structure": "a guess, made by putting other elements into another crystal's structure, and relaxing or resizing it with learned potentials"}, "ground_state": {"method": "r²SCAN+U", "program": "dft", "energy_above_hull_meV_per_atom": 3}, "notes_on_the_results": {"notes": ["By their coarse meshes of k-points, the list's energies can be several meV off.", "This is the lowest state found from 13 collinear starts. The list's distances and energies, per Pu, are from rougher runs with fewer k-points, on the structure relaxed from parallel spins. With the two compared states relaxed and with the full k-points, the best other state lies 13.0 meV per Pu higher. The list leaves out further states, from +25 up.", "An order of the f orbitals strains the crystal by up to 1.0% and shifts atoms by up to 0.01 Å, which is averaged out in the structure that is given. Before that averaging, Pu has 8 O at 2.24 to 2.32 Å.", "The electrons with a U may settle in several states, and this is the lowest that a search found in this cell. The orbitals with a U have less symmetry than the starting structure, and the atoms were free to follow.", "It is a half-metal, with its gap in the minority spin.", "The crystal comes out as a metal with its U, which suits insulators: a U favours moments, and an order of charges or orbitals that would open a gap can be missed."]}}